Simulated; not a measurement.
{"material": "amorphous As₂₄Sn₁₅Ge₇Te₅₄", "family": "selector and phase-change alloys", "design": {"base": "Te", "second": "Ge", "second_percent": 7, "third": "Sn", "third_percent": 15, "fourth": "As", "fourth_percent": 24}, "nominal_atomic_percent": {"As": 24.0, "Ge": 7.0, "Sn": 15.0, "Te": 54.0}, "method": "One cell of this glass, which learned potentials quenched from the melt and DFT then relaxed. One cell's values scatter about the glass's. The melts were cooled under a load, which was chosen to bring six trial glasses near their measured densities. So fast a quench leaves more disorder than a real glass has, and the composition may really crystallise or unmix. VASP then calculated the cells in r²SCAN+rVV10 at one k-point, without spin. A cell counts as relaxed if no force is over 0.15 eV/Å. A learned potential proposes how the ions follow a strain or a field, and directions in which it slides are pinned. That can leave one cell's modulus a fifth too high. The moduli are Voigt's averages, an upper bound. Neighbours are counted within 0.4 Å of the sum of their covalent radii but not across four-membered rings, and their means are over the atoms. The mean bond length averages each kind of bond's median. The formation energy is from the elements' crystals and molecules, whose runs had their own cutoff and k-meshes, with no correction. The electrons' responses are plain r²SCAN's. The spectrum is of independent electrons on a finer mesh, with the empty bands raised by HSE06's shift. Tauc's line is fitted where α is 100,000 to 400,000 per cm. The index is at 1550 nm, from that spectrum alone. The index leaves out the defects' absorption, below the Tauc gap or under 0.25 eV in r²SCAN. A nearly gapless cell's index can be a fifth from the others'.", "check_against_measurements": {"summary": "Against measurements on chalcogenide films and glasses, this method's mean error, and its root-mean-square error in a change, were: density 3% low and 4% (32 cases, and 1 with no value); Young's modulus 14% low and 20% (32 cases); index 7% high and 11% (18 cases); dielectric constant κ 4% high and 24% (8 cases, and 2 with no value); Tauc gap 22% low and 29% (27 cases). Over amorphous materials of all sorts, they were 1% high and 2% for 50 bond lengths, and 1% high and 13% for 53 coordination numbers. Between like materials the Tauc gap did no better than predicting no change. There were too few cases to judge dielectric constant κ. No formation energy or thermal conductivity was compared.", "properties": {"density": {"bar": "met", "least_change_taken_as_resolved": "10%"}, "Young's modulus": {"bar": "missed, with an error in a change of 20%, against a bar of 13% and 44% for predicting no change", "least_change_taken_as_resolved": "22%"}, "refractive index": {"bar": "missed, with an error in a change of 11%, against a bar of 3.5% and 22% for predicting no change", "least_change_taken_as_resolved": "13%"}, "mean bond length": {"bar": "missed, with an error in a change of 2.7% among films, against a bar of 2% and 22% for predicting no change", "least_change_taken_as_resolved": "4%"}, "mean coordination number": {"bar": "missed, with an error in a change of 13% (15% among films), against a bar of 10% and 69% for predicting no change", "least_change_taken_as_resolved": "17%"}}, "failed": {"Tauc gap, between like materials": "an error in a change of 29%, against a bar of 9% and 24% for predicting no change"}}, "atoms_in_the_cell": {"As": 24, "Ge": 7, "Sn": 15, "Te": 54}, "density_g_per_cm3": 5.622, "youngs_modulus_gpa": 24.594, "mean_coordination": 2.76, "mean_bond_length_angstrom": 2.783, "formation_energy_ev_per_atom": 0.021, "bulk_modulus_gpa": 19.692, "shear_modulus_gpa": 9.519, "failures": [], "structure_from_the_learned_potential": {"cubic_cell_side_angstrom": 14.739, "positions_angstrom": {"As": [[1.914, 1.468, 11.662], [5.557, 2.38, 11.157], [14.056, 11.366, 13.034], [8.728, 9.181, 0.99], [2.688, 11.477, 7.153], [6.202, 0.858, 7.658], [12.882, 14.031, 0.809], [9.618, 3.364, 11.942], [10.799, 5.982, 5.196], [3.52, 6.382, 5.476], [3.058, 9.696, 8.858], [13.488, 14.147, 4.354], [4.136, 3.797, 9.728], [3.949, 1.962, 12.994], [0.474, 14.567, 0.059], [0.343, 10.936, 6.505], [1.978, 13.737, 11.335], [8.248, 13.473, 5.707], [9.562, 7.631, 2.707], [9.911, 6.401, 10.365], [14.604, 13.741, 12.595], [11.326, 4.354, 10.387], [10.103, 6.358, 12.946], [2.445, 2.031, 9.304]], "Ge": [[10.227, 0.094, 6.29], [13.819, 5.356, 0.834], [8.724, 3.635, 2.049], [5.264, 13.953, 1.292], [9.166, 9.842, 11.097], [3.492, 11.234, 1.685], [14.364, 2.094, 14.268]], "Sn": [[14.699, 7.391, 11.51], [7.315, 7.372, 5.218], [11.256, 14.388, 13.169], [13.788, 6.984, 7.722], [0.959, 3.085, 3.589], [13.511, 11.361, 9.181], [9.941, 14.312, 2.242], [5.375, 10.021, 12.68], [3.005, 5.429, 1.273], [2.033, 8.368, 0.141], [7.809, 0.971, 14.118], [7.268, 6.319, 12.972], [11.437, 10.139, 5.586], [4.943, 2.815, 4.517], [5.465, 12.988, 4.505]], "Te": [[7.795, 12.045, 11.941], [10.507, 5.587, 1.397], [7.024, 0.645, 2.565], [2.615, 3.888, 5.973], [0.237, 3.614, 9.359], [6.905, 8.312, 10.776], [12.493, 4.688, 6.814], [6.861, 3.735, 14.703], [13.11, 11.461, 0.732], [9.006, 12.659, 14.41], [0.408, 1.041, 5.528], [0.621, 13.826, 9.061], [9.709, 10.894, 8.519], [5.27, 6.786, 7.399], [1.437, 6.091, 8.928], [10.371, 8.878, 13.667], [4.715, 11.321, 10.043], [5.115, 5.799, 3.473], [8.949, 0.858, 11.38], [4.257, 10.312, 5.414], [0.146, 8.481, 5.616], [10.375, 2.004, 0.398], [0.146, 11.857, 4.036], [13.37, 2.609, 1.926], [0.601, 5.915, 3.064], [9.912, 7.888, 6.799], [10.675, 1.512, 4.205], [4.988, 14.282, 13.425], [6.506, 7.916, 0.566], [4.1, 0.213, 6.213], [1.113, 10.185, 10.639], [11.822, 11.864, 11.623], [7.408, 12.207, 7.826], [2.426, 11.123, 14.08], [10.13, 1.836, 8.171], [12.675, 0.67, 9.127], [3.166, 7.68, 12.25], [11.844, 8.801, 3.008], [8.502, 4.692, 5.256], [12.381, 8.307, 9.751], [7.887, 4.652, 10.449], [12.916, 1.759, 11.894], [3.227, 2.507, 2.003], [3.022, 13.629, 2.704], [5.839, 3.517, 7.702], [12.666, 5.194, 12.493], [1.056, 4.271, 13.834], [6.081, 11.467, 1.342], [9.344, 11.709, 4.14], [2.763, 9.131, 3.009], [5.153, 0.083, 9.931], [14.024, 8.115, 14.43], [4.53, 5.403, 13.033], [12.358, 13.338, 6.647]]}}, "structure_relaxed_by_dft": {"cubic_cell_side_angstrom": 14.801, "positions_angstrom": {"As": [[1.943, 1.4, 11.621], [5.664, 2.182, 11.127], [14.019, 11.366, 13.043], [8.924, 9.356, 1.019], [2.721, 11.553, 7.338], [6.284, 0.717, 7.62], [12.721, 14.039, 0.679], [9.801, 3.148, 11.946], [10.753, 6.26, 5.317], [3.574, 6.415, 5.379], [3.033, 9.601, 8.892], [13.575, 14.284, 4.416], [4.275, 3.704, 9.755], [4.019, 1.845, 12.95], [0.303, 14.58, 0.07], [0.392, 11.047, 6.545], [2.011, 13.702, 11.385], [8.187, 13.469, 5.527], [9.765, 7.812, 2.771], [9.844, 6.392, 10.338], [14.633, 13.744, 12.622], [11.451, 4.416, 10.524], [10.014, 6.625, 12.862], [2.552, 1.948, 9.266]], "Ge": [[10.189, 0.032, 6.361], [13.9, 5.401, 0.936], [8.98, 3.717, 2.215], [5.181, 14.102, 1.285], [9.395, 10.03, 11.097], [3.477, 11.264, 1.672], [14.294, 2.08, 14.376]], "Sn": [[14.769, 7.23, 11.589], [7.263, 7.551, 5.09], [11.183, 14.498, 13.155], [13.844, 7.041, 7.776], [0.919, 3.157, 3.639], [13.691, 11.267, 9.18], [9.886, 14.462, 2.149], [5.537, 10.009, 12.758], [2.991, 5.391, 1.262], [2.139, 8.394, 0.161], [7.766, 1.038, 14.051], [7.212, 6.173, 13.231], [11.284, 10.305, 5.99], [4.985, 2.837, 4.5], [5.4, 13.082, 4.466]], "Te": [[7.79, 12.068, 11.969], [10.721, 5.724, 1.514], [7.02, 0.786, 2.452], [2.679, 3.971, 5.994], [0.322, 3.526, 9.241], [7.11, 8.212, 11.028], [12.439, 4.793, 6.836], [6.981, 3.957, 0.315], [12.964, 11.482, 0.66], [9.019, 12.821, 14.406], [0.355, 1.195, 5.611], [0.689, 13.76, 9.101], [9.742, 11.674, 8.631], [5.35, 6.835, 7.284], [1.449, 6.072, 8.957], [10.514, 9.071, 13.717], [4.871, 11.093, 10.005], [5.174, 5.758, 3.354], [9.102, 0.695, 11.209], [4.271, 10.509, 5.471], [0.356, 8.568, 5.789], [10.37, 1.948, 0.267], [0.24, 12.055, 4.077], [13.4, 2.539, 2.037], [0.636, 5.97, 3.126], [9.635, 8.016, 6.959], [10.697, 1.433, 4.242], [4.78, 14.172, 13.472], [6.711, 8.037, 0.606], [4.09, 0.23, 6.196], [1.111, 10.047, 10.732], [11.859, 12.013, 11.523], [7.256, 12.027, 7.512], [2.308, 11.14, 14.172], [10.457, 2.033, 8.013], [12.814, 0.687, 9.169], [3.213, 7.633, 12.288], [12.013, 8.98, 3.337], [8.507, 4.834, 5.061], [12.405, 8.281, 9.825], [7.905, 4.56, 10.742], [12.886, 1.818, 11.982], [3.148, 2.495, 2.027], [2.932, 13.642, 2.77], [5.976, 3.38, 7.73], [12.303, 5.291, 12.85], [0.962, 4.203, 13.916], [6.067, 11.618, 1.344], [9.524, 11.722, 4.118], [2.87, 9.12, 3.003], [5.191, 14.729, 9.861], [14.196, 8.009, 14.641], [4.45, 5.313, 13.105], [12.469, 13.384, 6.69]]}}, "run_times": ["melt and quench on a learned NEP in LAMMPS, and an anneal on PET-MAD-S 1.6, 6 runs (100 atoms): 681 to 768 s each on 4 vCPUs (Intel Xeon).", "r²SCAN+rVV10 relaxation in VASP, 6 runs (100 atoms): 484 to 1,452 s each on 16 vCPUs (AMD EPYC, Intel Xeon).", "r²SCAN response to a field in VASP, 2 runs (100 atoms): 4,177 to 4,696 s each on 16 vCPUs (AMD EPYC).", "r²SCAN+rVV10 force constants in VASP, 2 runs (100 atoms): 751 to 868 s each on 16 vCPUs (AMD EPYC, Intel Xeon).", "r²SCAN+rVV10 elastic constants in VASP, 6 runs (100 atoms): 696 to 1,954 s each on 16 vCPUs (AMD EPYC, Intel Xeon).", "HSE06 levels in VASP, 4 runs (100 atoms): 195 to 639 s each on 16 vCPUs (AMD EPYC, Intel Xeon).", "r²SCAN optical spectrum in VASP, 4 runs (100 atoms): 714 to 945 s each on 16 vCPUs (AMD EPYC).", "r²SCAN response to a field in VASP, with no result, 2 runs: 104 to 146 s each on 16 vCPUs (AMD EPYC)."]}